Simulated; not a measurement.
{"material": "amorphous Si₀.₉Sn₀.₁O₂ on GaN", "family": "amorphous insulators on GaN and silicon carbide", "design": {"channel": "GaN", "host": "Si", "guest": "Sn", "share": 0.1, "nitrogen": 0}, "what": "one cell of amorphous Si₀.₉Sn₀.₁O₂", "formula": "Sn4O78Si35", "method": "Quenched from the melt with the learned potential PET-MAD, which also gave the vibrations, and relaxed with its cell in r²SCAN (our DFT code). The gap with vibrations is from one snapshot, so its difference from the gap at rest is noisy. A gap is at Γ. It passes over one filled level for every 20 anions, and up to as many empty ones that are spread over fewer than ten atoms. The optical permittivity is from r²SCAN in VASP.", "check_against_measurements": {"summary": "Barriers for holes were compared with 18 photoemission values from three groups, mostly of simple oxides on GaN. A change of insulator within one group's values was 0.63 eV off, against 1.03 eV for predicting no change, but among the metal oxides alone it was hardly better than predicting no change. Barriers for electrons failed the same check (1.6 eV off, no better than no change), and oxynitrides, the interface's own dipole and the other properties are unchecked.", "properties": {"barrier for holes": {"bar": "missed, with an error in a change of 0.63 eV, where 0.5 was allowed and predicting no change gives 1.03", "least_change_taken_as_resolved": "0.65 eV"}}, "failed": {"barrier for electrons": "an error in a change of 1.63 eV, against a bar of 0.50 and 1.60 for predicting no change"}}, "known_limit": "Against 12 measured cases on GaN and SiC, ten of this method's conduction edges were within about 0.8 eV, as often high as low. MgO's was about 3 eV too low, and that of an oxide of Al and Ti 1.5 eV too high. So a change in the barrier for electrons between insulators was no better than predicting none.", "caveats": ["By our own rule, a cell is partly crystallised if its cations' strongest Bragg peak is over half a perfect crystal's. Glassy ones have 0.15 to 0.4 of it, and some lie between.", "The hybrid's gaps of these glasses can miss those of real films by about 2 eV either way. Silica's is 9.9 eV against a measured 8.9 (Afanas'ev and Stesmans, 2000), and MgO's barriers on GaN are 2.3 eV for holes and 0.1 for electrons, against a measured 1.2 and 2.8 (Supardan and colleagues, 2019)."], "quench_ps": 13.8, "partly_crystallised": false, "density_g_cm3": 2.439, "optical_permittivity_zz": 2.15, "gap_ev": {"r2scan": 4.395, "hse06": 5.636, "dielectric_dependent_pbe0": 8.724, "dielectric_dependent_pbe0_with_vibrations": 8.361}, "cations": {"Si": {"anions_around": 4.0, "median_bond_angstrom": 1.623}, "Sn": {"anions_around": 4.25, "median_bond_angstrom": 1.951}}, "largest_force_left_ev_angstrom": 0.041, "structure_from_learned_potential": {"lattice_angstrom": [[12.25, 0.0, 0.0], [0.0, 12.25, 0.0], [0.0, 0.0, 12.25]], "sites_fractional": [["Si", 0.2333, 0.2346, 0.3393], ["O", 0.6656, 0.0023, 0.757], ["Si", 0.2332, 0.2117, 0.9549], ["O", 0.783, 0.9103, 0.1276], ["O", 0.0691, 0.8158, 0.2619], ["O", 0.548, 0.6312, 0.7233], ["O", 0.636, 0.537, 0.0613], ["Si", 0.0317, 0.3198, 0.8668], ["O", 0.3445, 0.9038, 0.4289], ["Si", 0.4037, 0.8642, 0.859], ["O", 0.6721, 0.6253, 0.4268], ["O", 0.6271, 0.0265, 0.2021], ["O", 0.5734, 0.1883, 0.9316], ["O", 0.0022, 0.4457, 0.8522], ["Sn", 0.5418, 0.0677, 0.8333], ["O", 0.6278, 0.164, 0.3682], ["O", 0.1724, 0.1639, 0.0623], ["O", 0.4358, 0.5454, 0.8827], ["O", 0.0508, 0.7488, 0.6479], ["O", 0.4425, 0.7519, 0.5723], ["O", 0.0687, 0.164, 0.552], ["O", 0.1415, 0.3729, 0.5429], ["O", 0.2303, 0.5237, 0.407], ["O", 0.5926, 0.1248, 0.5782], ["O", 0.7672, 0.4626, 0.5657], ["Si", 0.9421, 0.5513, 0.9034], ["Sn", 0.1442, 0.0166, 0.1123], ["O", 0.1046, 0.9986, 0.7593], ["Si", 0.3741, 0.6293, 0.9635], ["Si", 0.0692, 0.7954, 0.5248], ["Sn", 0.4024, 0.2945, 0.1343], ["O", 0.5226, 0.2065, 0.1836], ["Si", 0.4674, 0.4125, 0.5896], ["O", 0.7495, 0.0261, 0.4987], ["O", 0.0547, 0.6166, 0.3261], ["O", 0.5544, 0.468, 0.507], ["Si", 0.7462, 0.0394, 0.1476], ["Si", 0.1354, 0.6707, 0.9739], ["O", 0.4485, 0.0544, 0.3172], ["O", 0.9559, 0.2504, 0.9555], ["O", 0.9311, 0.642, 0.8062], ["Si", 0.3555, 0.0353, 0.4085], ["Si", 0.6871, 0.1419, 0.483], ["O", 0.5664, 0.6023, 0.2471], ["Si", 0.8116, 0.3609, 0.4862], ["O", 0.4636, 0.9623, 0.9249], ["O", 0.134, 0.9545, 0.9657], ["O", 0.4842, 0.837, 0.7582], ["Si", 0.7048, 0.4693, 0.972], ["O", 0.2457, 0.5972, 0.9634], ["Si", 0.184, 0.7909, 0.1996], ["O", 0.6829, 0.7858, 0.2776], ["O", 0.9557, 0.068, 0.4149], ["Si", 0.9734, 0.9807, 0.7576], ["Si", 0.7987, 0.8299, 0.2351], ["Si", 0.6058, 0.6932, 0.332], ["Si", 0.1789, 0.6388, 0.3728], ["Si", 0.0103, 0.7442, 0.7741], ["Si", 0.4536, 0.8348, 0.468], ["O", 0.4976, 0.7566, 0.3714], ["O", 0.7689, 0.2125, 0.8518], ["Si", 0.1954, 0.9924, 0.8547], ["Si", 0.5326, 0.7496, 0.6707], ["Si", 0.6776, 0.5002, 0.4694], ["O", 0.3453, 0.4601, 0.5711], ["O", 0.0871, 0.9292, 0.521], ["O", 0.5385, 0.93, 0.499], ["O", 0.4334, 0.6218, 0.0805], ["O", 0.3855, 0.7554, 0.9287], ["O", 0.7619, 0.2429, 0.5183], ["O", 0.8783, 0.7218, 0.2375], ["O", 0.8279, 0.0973, 0.2354], ["O", 0.6533, 0.7908, 0.6351], ["O", 0.1052, 0.2607, 0.3635], ["O", 0.9426, 0.8569, 0.7903], ["O", 0.7054, 0.3413, 0.0101], ["O", 0.2534, 0.1105, 0.8719], ["Si", 0.8972, 0.1858, 0.8518], ["O", 0.3809, 0.0945, 0.5234], ["O", 0.3469, 0.2705, 0.988], ["Sn", 0.6579, 0.9486, 0.6058], ["O", 0.7387, 0.4132, 0.3836], ["O", 0.4999, 0.4263, 0.7157], ["O", 0.8663, 0.9091, 0.3167], ["O", 0.4415, 0.1282, 0.7252], ["O", 0.976, 0.2509, 0.7635], ["O", 0.4625, 0.284, 0.5688], ["O", 0.0261, 0.5986, 0.995], ["O", 0.2872, 0.9069, 0.815], ["O", 0.1136, 0.7357, 0.8589], ["O", 0.914, 0.0563, 0.8474], ["O", 0.9655, 0.765, 0.4459], ["O", 0.2722, 0.2668, 0.2191], ["O", 0.9352, 0.0158, 0.6351], ["O", 0.8274, 0.5175, 0.9587], ["Si", 0.0598, 0.2817, 0.4879], ["Si", 0.9237, 0.0269, 0.2949], ["O", 0.7439, 0.1195, 0.0423], ["O", 0.1714, 0.7257, 0.4742], ["O", 0.4718, 0.4312, 0.1616], ["O", 0.941, 0.3403, 0.4798], ["Si", 0.5329, 0.5233, 0.7966], ["O", 0.2467, 0.6992, 0.2735], ["Si", 0.0145, 0.0428, 0.5305], ["Si", 0.5549, 0.1134, 0.2696], ["Si", 0.6974, 0.2176, 0.9643], ["Si", 0.5269, 0.5466, 0.1361], ["O", 0.159, 0.3031, 0.8926], ["O", 0.2501, 0.1032, 0.3617], ["O", 0.302, 0.3167, 0.4186], ["O", 0.0254, 0.0326, 0.2127], ["Si", 0.4648, 0.1583, 0.6003], ["O", 0.6437, 0.4859, 0.8562], ["O", 0.1552, 0.747, 0.0785], ["Si", 0.9842, 0.7297, 0.3179], ["Si", 0.2528, 0.4199, 0.4864], ["O", 0.2413, 0.9097, 0.1835]]}, "structure_after_r2scan": {"lattice_angstrom": [[12.29, 0.009, -0.052], [0.009, 12.161, 0.466], [-0.052, 0.466, 12.346]], "sites_fractional": [["Si", 0.2322, 0.2482, 0.3374], ["O", 0.6698, 0.9836, 0.7497], ["Si", 0.247, 0.2194, 0.9589], ["O", 0.7838, 0.9145, 0.1315], ["O", 0.0668, 0.8152, 0.255], ["O", 0.5031, 0.627, 0.7298], ["O", 0.6385, 0.5268, 0.0662], ["Si", 0.0373, 0.3185, 0.8714], ["O", 0.3456, 0.9105, 0.4156], ["Si", 0.3958, 0.8587, 0.849], ["O", 0.6645, 0.6242, 0.4318], ["O", 0.6284, 0.0329, 0.2022], ["O", 0.5786, 0.1777, 0.9074], ["O", 0.0008, 0.4441, 0.8677], ["Sn", 0.5522, 0.0488, 0.8276], ["O", 0.6367, 0.1652, 0.3625], ["O", 0.1987, 0.1673, 0.0735], ["O", 0.4262, 0.5215, 0.9014], ["O", 0.059, 0.7504, 0.6519], ["O", 0.4297, 0.7477, 0.5594], ["O", 0.07, 0.1635, 0.5425], ["O", 0.1359, 0.3722, 0.5397], ["O", 0.2414, 0.5273, 0.417], ["O", 0.5901, 0.1107, 0.5692], ["O", 0.7678, 0.4521, 0.5676], ["Si", 0.942, 0.5499, 0.9117], ["Sn", 0.1407, 0.0231, 0.1125], ["O", 0.1073, 0.0221, 0.7605], ["Si", 0.3719, 0.6184, 0.967], ["Si", 0.0757, 0.7965, 0.5261], ["Sn", 0.4046, 0.3067, 0.1359], ["O", 0.5322, 0.2193, 0.1736], ["Si", 0.4657, 0.4028, 0.6066], ["O", 0.7506, 0.0164, 0.5007], ["O", 0.0581, 0.6172, 0.3415], ["O", 0.5515, 0.4679, 0.5262], ["Si", 0.7459, 0.043, 0.1445], ["Si", 0.1362, 0.6631, 0.9838], ["O", 0.4497, 0.0733, 0.3129], ["O", 0.9661, 0.2314, 0.9537], ["O", 0.936, 0.6446, 0.811], ["Si", 0.356, 0.0441, 0.4011], ["Si", 0.6896, 0.1346, 0.4805], ["O", 0.5774, 0.6108, 0.2417], ["Si", 0.8067, 0.3566, 0.4861], ["O", 0.474, 0.9363, 0.9175], ["O", 0.1209, 0.974, 0.9669], ["O", 0.4576, 0.8437, 0.7353], ["Si", 0.7004, 0.47, 0.9706], ["O", 0.2451, 0.5861, 0.987], ["Si", 0.1817, 0.7902, 0.1958], ["O", 0.683, 0.7941, 0.2868], ["O", 0.9526, 0.0735, 0.4093], ["Si", 0.98, 0.9872, 0.7537], ["Si", 0.7998, 0.8335, 0.2436], ["Si", 0.6033, 0.6957, 0.3312], ["Si", 0.1833, 0.6415, 0.3816], ["Si", 0.0204, 0.7443, 0.7777], ["Si", 0.4511, 0.8332, 0.4539], ["O", 0.4913, 0.7552, 0.3615], ["O", 0.7771, 0.2251, 0.8435], ["Si", 0.1939, 0.0084, 0.8603], ["Si", 0.5073, 0.7457, 0.6666], ["Si", 0.6715, 0.4966, 0.4782], ["O", 0.3411, 0.4424, 0.5855], ["O", 0.0921, 0.9315, 0.5146], ["O", 0.543, 0.9205, 0.4839], ["O", 0.4453, 0.6314, 0.0739], ["O", 0.3755, 0.7376, 0.9033], ["O", 0.7619, 0.2338, 0.5198], ["O", 0.8763, 0.7227, 0.2529], ["O", 0.8283, 0.103, 0.2256], ["O", 0.6341, 0.7757, 0.6427], ["O", 0.1048, 0.2763, 0.3575], ["O", 0.9603, 0.8599, 0.7941], ["O", 0.6948, 0.3365, 0.9966], ["O", 0.2621, 0.1203, 0.8791], ["Si", 0.9028, 0.1878, 0.8455], ["O", 0.3811, 0.0931, 0.5167], ["O", 0.3589, 0.2814, 0.9886], ["Sn", 0.6517, 0.9338, 0.6019], ["O", 0.7242, 0.4141, 0.3898], ["O", 0.4946, 0.4145, 0.7327], ["O", 0.8689, 0.9124, 0.3186], ["O", 0.4429, 0.0992, 0.7196], ["O", 0.984, 0.2634, 0.7636], ["O", 0.47, 0.2763, 0.5817], ["O", 0.024, 0.5936, 0.004], ["O", 0.279, 0.9161, 0.8293], ["O", 0.1225, 0.7272, 0.8632], ["O", 0.9081, 0.0587, 0.8313], ["O", 0.9718, 0.7669, 0.4498], ["O", 0.2736, 0.2961, 0.2209], ["O", 0.9414, 0.0118, 0.6284], ["O", 0.824, 0.5158, 0.9599], ["Si", 0.0569, 0.2864, 0.48], ["Si", 0.9235, 0.033, 0.2918], ["O", 0.7433, 0.1176, 0.0313], ["O", 0.1766, 0.7274, 0.4777], ["O", 0.4673, 0.4416, 0.1766], ["O", 0.9358, 0.3407, 0.4707], ["Si", 0.5159, 0.5158, 0.8066], ["O", 0.2468, 0.7016, 0.2773], ["Si", 0.0167, 0.0432, 0.5227], ["Si", 0.5617, 0.1225, 0.2651], ["Si", 0.6967, 0.2169, 0.948], ["Si", 0.5333, 0.5512, 0.139], ["O", 0.1652, 0.3088, 0.8963], ["O", 0.2495, 0.1139, 0.3545], ["O", 0.3003, 0.3149, 0.4261], ["O", 0.0279, 0.0419, 0.2147], ["Si", 0.465, 0.1459, 0.5975], ["O", 0.6367, 0.5028, 0.8576], ["O", 0.1534, 0.7443, 0.0794], ["Si", 0.9865, 0.7305, 0.3256], ["Si", 0.2537, 0.4145, 0.4936], ["O", 0.24, 0.9093, 0.1752]]}, "run_times": ["r²SCAN and HSE06 on the channel's crystal in our DFT code (4 atoms): 11 s on 16 vCPUs (Intel Xeon).", "melt, quench and vibrations of the glass with PET-MAD, 6 runs (117 atoms): 1,488 to 1,783 s each on 4 vCPUs (Intel Xeon).", "r²SCAN relaxation of the glass in our DFT code, 6 runs (117 atoms): 205 to 580 s each on 16 vCPUs (AMD EPYC, Intel Xeon).", "levels of the glass in our DFT code, once with HSE06 and twice with dielectric-dependent PBE0, 6 runs (117 atoms): 222 to 464 s each on 16 vCPUs (AMD EPYC).", "melt and quench of the insulator on the channel with PET-MAD, 10 runs (297 atoms): 711 to 2,022 s each on 16 vCPUs (AMD EPYC, Intel Xeon).", "r²SCAN relaxation of the stack in our DFT code, 10 runs (387 atoms): 517 to 1,446 s each on 16 vCPUs (AMD EPYC, Intel Xeon)."]}